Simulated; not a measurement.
{"stack_from_the_bottom_up": "Ru(0001) | Al3-terminated Al2La(111)", "subject": "The electrical resistance and the adhesion of a clean, sharp join of two conductors, as at the floor of a via in a chip's wiring.", "series": ["Sharp joins with Ru(0001) (what changes is the other conductor, and with it the match of the lattices)", "Sharp joins with Al3-terminated Al2La(111) (what changes is the other conductor, and with it the match of the lattices)"], "method": {"structure": "Plane-wave PAW r²SCAN in our DFT code, at 0 K, with a smooth cutoff centred on 450 eV and no spin–orbit coupling. The slab has 110 atoms and 84 Å², with vacuum beyond it and a dipole correction. Its crystals share one plane lattice, at which each bulk was relaxed along the normal. Each lead's outer planes keep that bulk's spacing, and the upper ones move as one block. The rest was relaxed with 12 k-points in the plane and 0.2 eV of Gaussian smearing, without spin.", "search": "The learned potentials PET-MAD-XS and PET-MAD proposed forms, in 360 relaxations and short anneals. Those varied each crystal's translation and twin, and the number of each lead's atoms at its face (by whole formula units), which come from or go to its bulk. 2 of 2 independent searches ended within 0.01 J/m² of PET-MAD's lowest. r²SCAN relaxed 3 forms, and the lowest that kept both leads' crystals whole is given, whose start PET-MAD had put 0.04 J/m² over its own. The faces, their terminations and orientation, and the repeat were chosen, and not searched. The interfaces were kept sharp, so mixing and reaction weren't tried.", "resistance": "Landauer transmission at zero bias between two semi-infinite perfect crystals, from plane-wave PAW DFT in our DFT code, in r²SCAN, PBEsol and LAK (the meta-GGA of Lebeda, Aschebrock and Kümmel), all on one structure. The junction's potential comes from a slab of 220 atoms, with about 15 Å or more of each crystal, k-points that span 38 Å or more, a Gaussian smearing of 0.1 eV and no search for lower electronic states. Each crystal's potential comes from a bulk run of its own. The plane waves fade out smoothly around 450 eV in r²SCAN, 360 eV in PBEsol and 570 eV in LAK. The conductance per area, G, is averaged over the electrons' energies at 300 K, with the atoms at rest, and is summed over 505 inequivalent k-points in r²SCAN, which the program refined. With G₁ and G₂ the perfect crystals' ballistic conductances, the specific resistance is 1/G − (1/G₁ + 1/G₂)/2, a formula that takes the arriving electrons' directions to be randomised. 1 fΩ m² is 10⁻¹⁵ Ω m².", "adhesion": "The work of adhesion parts two materials. A bare lead is left with a perfect, pure face, for which any atoms come from or go to its bulk. Each half keeps the stack's plane lattice, and was shaken and relaxed by r²SCAN, with no search for reconstructions. The energies are single points with 22 k-points and 0.15 eV of smearing, extrapolated to none, each with a search for lower electronic states, which tries other magnetic orders in r²SCAN only. PBEsol and RPBE use r²SCAN's structures, scaled evenly to their own mean volume of the two leads."}, "checks_and_errors": {"resistance": "This method missed its lab check. On sharp joins of 27 pairs of elemental metals, the main method differed from the resistances measured in cold, mostly sputtered multilayers by a factor of 1.8 on average, with 16 too high, and several off by over threefold. A magnet counted by a quarter of the sum of its two spins' resistances. Without the 4 pairs that mix most in those samples the mean factor was 1.6. Where two pairs' measurements differ by over 75%, it ordered them rightly 83% of the time. Through a layer of h-BN it was many orders of magnitude under the one measurement, whose transferred sheet may not have been in clean contact. We found no usable measurement for a conducting liner, a residue or a compound's join. As a second code, SIESTA with TBtrans repeated 88 of our smaller junctions in PBEsol, on the same structures and by the same formula. Of those, 53 had a liner or residue, and 81 were drawn at random. It gave no result on 2 more. It hadn't finished 2 more. Our DFT code's whole resistance differed from SIESTA's by a median 1.9%, and by at most 17%.", "adhesion": "Works of adhesion missed our lab check, on 12 similar pairs, nearly all with Cu. Clean cells at 0 K differed from the measurements, most of which were made hot, by 99% of their size on average (10 too high).", "our_tests_of_these_stacks": "In 12 stacks, longer leads with refined k-points moved the resistance by under 4%, but by 9% through graphene. In eight, denser k-points moved the work by under 1%. Relaxing 4 Å more of each lead moved the work by up to 3%, and the resistance by up to 4% in six joins and by 5, 9 and 21% through three crystalline films. In 12 joins drawn at random, a search of twice the effort from another seed found a form over 0.01 J/m² lower once, by 0.02 J/m². Another orientation can change both values far more. ", "limits": "A real join is often rough, mixed or contaminated. A small repeat has no widely spaced misfit dislocations, and fixes the crystals' orientation and strain."}, "layers_in_r²SCAN": {"lower Ru": {"crystal": "hcp", "surface_cells": 13, "principal_strains_in_the_plane_percent": [1.1, 1.1], "strain_along_the_normal_percent": -0.6}, "upper Al2La": {"crystal": "C15", "surface_cells": 3, "principal_strains_in_the_plane_percent": [-1.1, -1.1], "strain_along_the_normal_percent": 0.7, "least_angle_between_its_closest_rows_and_those_of_the_crystal_below_deg": 16}, "atoms_added_to_the_lower_and_the_upper_lead's_perfect_face": [0, 0]}, "resistance": {"by_method": {"r²SCAN": {"specific_resistance_fOhm_m2": 2.97, "conductance_per_fOhm_m2": 0.2301, "perfect_crystal's_ballistic_conductance_per_fOhm_m2": {"lower Ru": 1.67, "upper Al2La": 0.465}, "percent_of_channels_reflected": {"lower Ru": 86.2, "upper Al2La": 50.5}, "percent_that_must_reflect_for_want_of_a_channel_at_the_same_wavevector_of_this_cell": {"lower Ru": 72.0, "upper Al2La": 0.0}, "program's_estimate_of_the_k_sum's_error_in_the_conductance_percent": 0.7}, "PBEsol": {"specific_resistance_fOhm_m2": 2.84, "conductance_per_fOhm_m2": 0.2401, "perfect_crystal's_ballistic_conductance_per_fOhm_m2": {"lower Ru": 1.66, "upper Al2La": 0.486}, "percent_of_channels_reflected": {"lower Ru": 85.5, "upper Al2La": 50.6}, "percent_that_must_reflect_for_want_of_a_channel_at_the_same_wavevector_of_this_cell": {"lower Ru": 71.0, "upper Al2La": 0.0}, "change_in_the_resistance_on_every_other_k_point_percent": 5.5}, "LAK": {"specific_resistance_fOhm_m2": 3.1, "conductance_per_fOhm_m2": 0.222, "perfect_crystal's_ballistic_conductance_per_fOhm_m2": {"lower Ru": 1.68, "upper Al2La": 0.453}, "percent_of_channels_reflected": {"lower Ru": 86.8, "upper Al2La": 51.0}, "percent_that_must_reflect_for_want_of_a_channel_at_the_same_wavevector_of_this_cell": {"lower Ru": 73.0, "upper Al2La": 0.0}, "program's_estimate_of_the_k_sum's_error_in_the_conductance_percent": 0.8}}, "range_across_methods_as_percent_of_their_mean": 9.0, "what_it_adds_to_a_via_of_10_by_10_nm_in_r²SCAN_ohm": 29.7, "specific_resistance_if_the_join_scattered_every_electron_at_random_from_r²SCAN's_leads_fOhm_m2": 1.37}, "adhesion": {"lower Ru | upper Al2La": {"work_of_adhesion_J_m2": {"r²SCAN": 3.7, "PBEsol": 3.85, "RPBE": 3.12}, "work_functions_of_the_parted_faces_in_r²SCAN_eV": {"lower half": 4.9, "upper half": 4.52}}}, "other_low_forms": [{"r²SCAN_energy_over_the_given_form_J_m2": 0.013, "r²SCAN_specific_resistance_fOhm_m2": 2.63}], "with_copper_for_comparison": {"Cu(111) | Ru(0001)": {"specific_resistance_fOhm_m2": {"r²SCAN": 1.05, "PBEsol": 1.06, "LAK": 1.04}, "work_of_adhesion_J_m2": {"r²SCAN": 3.33, "PBEsol": 3.56, "RPBE": 2.57}}, "Cu(111) | Al3-terminated Al2La(111)": {"specific_resistance_fOhm_m2": {"r²SCAN": 1.91, "PBEsol": 1.71, "LAK": 2.1}, "work_of_adhesion_J_m2": {"r²SCAN": 2.51, "PBEsol": 2.65, "RPBE": 1.97}}}, "bonds_and_charges_in_r²SCAN": {"lower Ru | upper Al2La": {"spacing_of_the_two_first_layers_A": 2.06, "their_ranges_of_heights_A": [0.15, 0.09], "pairs_of_the_two_materials": {"Ru-Al": {"shortest_A": 2.37, "within_3.19_A": {"per_nm2": 32.1, "mean_A": 2.64}}, "Ru-La": {"shortest_A": 3.69}}, "atoms_at_the_interface": {"lower Ru": {"Ru": {"atoms": 13, "mean_bader_charge_e": -0.66}}, "upper Al2La": {"Al": {"atoms": 9, "mean_bader_charge_e": 0.61}}}}, "the leads' deeper relaxed planes": {"lower Ru": {"Ru": {"atoms": 26, "mean_bader_charge_e": 0.01}}, "upper Al2La": {"La": {"atoms": 6, "mean_bader_charge_e": 1.08}, "Al": {"atoms": 12, "mean_bader_charge_e": -0.51}}}, "net_bader_charge_e_per_nm2": {"lower Ru": -9.9, "upper Al2La": 9.9}}, "structure": {"about": "The relaxed slab. Its first 26 atoms and its next 18 are perfect crystal, which the lower and the upper lead continue.", "cell_A": [[9.8562, 0.0, 0.0], [-4.9281, 8.5358, 0.0], [0.0, 0.0, 34.0]], "atoms_A": [["Ru", 0.0, 0.0, 8.619], ["Ru", -0.758, 2.626, 8.619], ["Ru", -1.516, 5.253, 8.619], ["Ru", -2.275, 7.879, 8.619], ["Ru", 1.895, 1.97, 8.619], ["Ru", 1.137, 4.596, 8.619], ["Ru", 0.379, 7.223, 8.619], ["Ru", 4.549, 1.313, 8.619], ["Ru", 3.791, 3.94, 8.619], ["Ru", 3.033, 6.566, 8.619], ["Ru", 7.203, 0.657, 8.619], ["Ru", 6.444, 3.283, 8.619], ["Ru", 5.686, 5.909, 8.619], ["Ru", -3.791, 7.441, 6.5], ["Ru", 0.379, 1.532, 6.5], ["Ru", -0.379, 4.158, 6.5], ["Ru", -1.137, 6.785, 6.5], ["Ru", 3.033, 0.875, 6.5], ["Ru", 2.275, 3.502, 6.5], ["Ru", 1.516, 6.128, 6.5], ["Ru", 5.686, 0.219, 6.5], ["Ru", 4.928, 2.845, 6.5], ["Ru", 4.17, 5.472, 6.5], ["Ru", 3.412, 8.098, 6.5], ["Ru", 7.582, 2.189, 6.5], ["Ru", 6.824, 4.815, 6.5], ["La", 4.934, 2.843, 23.405], ["La", 0.006, 5.688, 23.405], ["La", 0.006, -0.002, 23.405], ["Al", 1.649, 2.843, 23.989], ["Al", -3.279, 5.688, 23.989], ["Al", 6.577, -0.002, 23.989], ["La", -1.637, 2.843, 24.572], ["La", 3.292, 5.688, 24.572], ["La", 3.292, -0.002, 24.572], ["Al", 3.292, 2.843, 26.353], ["Al", -1.637, 5.688, 26.353], ["Al", 8.22, -0.002, 26.353], ["Al", 0.828, 4.266, 26.353], ["Al", -4.101, 7.111, 26.353], ["Al", 5.756, 1.421, 26.353], ["Al", 0.828, 1.421, 26.353], ["Al", 5.756, 4.266, 26.353], ["Al", 0.828, 7.111, 26.353], ["Ru", -3.821, 7.379, 14.933], ["Ru", 0.447, 1.538, 14.932], ["Ru", -0.268, 4.101, 14.88], ["Ru", -1.245, 6.715, 14.883], ["Ru", 2.999, 0.863, 14.925], ["Ru", 2.284, 3.537, 15.029], ["Ru", 1.507, 6.253, 14.88], ["Ru", 5.652, 0.21, 15.03], ["Ru", 4.927, 2.845, 14.944], ["Ru", 4.172, 5.509, 14.925], ["Ru", 3.373, 8.155, 14.934], ["Ru", 7.611, 2.167, 14.924], ["Ru", 6.848, 4.79, 15.031], ["Ru", -0.002, -0.001, 12.872], ["Ru", -0.746, 2.606, 12.842], ["Ru", -1.524, 5.206, 12.858], ["Ru", -2.3, 7.876, 12.843], ["Ru", 1.916, 1.998, 12.852], ["Ru", 1.178, 4.613, 12.857], ["Ru", 0.34, 7.25, 12.856], ["Ru", 4.553, 1.307, 12.862], ["Ru", 3.783, 3.937, 12.863], ["Ru", 3.041, 6.588, 12.843], ["Ru", 7.166, 0.66, 12.853], ["Ru", 6.446, 3.289, 12.863], ["Ru", 5.698, 5.875, 12.853], ["Ru", -3.803, 7.434, 10.749], ["Ru", 0.39, 1.525, 10.748], ["Ru", -0.368, 4.159, 10.738], ["Ru", -1.144, 6.772, 10.739], ["Ru", 3.03, 0.881, 10.741], ["Ru", 2.28, 3.509, 10.738], ["Ru", 1.507, 6.14, 10.739], ["Ru", 5.676, 0.22, 10.738], ["Ru", 4.927, 2.845, 10.745], ["Ru", 4.175, 5.47, 10.741], ["Ru", 3.411, 8.111, 10.748], ["Ru", 7.576, 2.184, 10.74], ["Ru", 6.825, 4.806, 10.738], ["Al", 6.496, 2.961, 17.018], ["Al", 1.573, 5.286, 17.042], ["Al", 1.665, 0.121, 16.952], ["Al", 4.053, 4.143, 17.019], ["Al", -0.417, 7.242, 17.041], ["Al", 8.924, 1.382, 16.954], ["Al", 4.25, 1.429, 17.018], ["Al", -1.125, 4.543, 17.044], ["Al", 4.207, 7.038, 16.954], ["La", 1.533, 2.729, 18.55], ["La", -3.319, 5.851, 18.55], ["La", 1.808, 8.494, 18.554], ["Al", 8.145, 2.892, 19.287], ["Al", 3.292, 5.604, 19.288], ["Al", 3.371, 0.041, 19.287], ["La", 4.93, 2.846, 19.935], ["La", 0.003, 5.688, 19.911], ["La", 0.0, 0.001, 19.925], ["Al", -0.007, 2.845, 21.628], ["Al", 4.937, 5.69, 21.618], ["Al", 4.961, -0.003, 21.616], ["Al", -2.472, 4.292, 21.617], ["Al", 2.474, 7.101, 21.629], ["Al", 2.465, 1.424, 21.616], ["Al", 7.395, 1.419, 21.619], ["Al", 2.452, 4.244, 21.616], ["Al", -2.454, 7.122, 21.627]]}, "run_times": ["r²SCAN relaxation of a bulk crystal, in our DFT code (2 atoms): 7 s on 8 vCPUs (AMD EPYC).", "r²SCAN relaxation of a bulk crystal, in our DFT code (6 atoms): 5 s on 16 vCPUs (AMD EPYC).", "r²SCAN relaxation of the bulk crystals on their common plane lattice, in our DFT code (6 atoms): 47 s on 16 vCPUs (Intel Xeon).", "search for the stack's forms with the learned potentials PET-MAD-XS and PET-MAD, 2 runs (110 atoms): 464 to 673 s each on 16 vCPUs (AMD EPYC, Intel Xeon).", "r²SCAN relaxation of the stack, in our DFT code, 3 runs (110 atoms): 420 to 861 s each on 16 vCPUs (AMD EPYC, Intel Xeon).", "r²SCAN single point, in our DFT code, 2 runs (110 atoms): 65 to 68 s each on one H100.", "r²SCAN relaxation of one of the parted halves, in our DFT code, 2 runs (45 to 65 atoms): 113 to 179 s each on 16 vCPUs (Intel Xeon).", "r²SCAN single point, in our DFT code, 2 runs (45 to 65 atoms): 758 to 2,359 s each on 16 vCPUs (AMD EPYC, Intel Xeon).", "PBEsol relaxation of a bulk crystal, in our DFT code (2 atoms): 10 s on 8 vCPUs (AMD EPYC).", "PBEsol relaxation of a bulk crystal, in our DFT code (6 atoms): 12 s on 16 vCPUs (AMD EPYC 9755).", "PBEsol single point, in our DFT code, 2 runs (45 to 65 atoms): 398 to 444 s each on 16 vCPUs (AMD EPYC, Intel Xeon).", "RPBE relaxation of a bulk crystal, in our DFT code (2 atoms): 7 s on 8 vCPUs (AMD EPYC).", "RPBE relaxation of a bulk crystal, in our DFT code (6 atoms): 20 s on 16 vCPUs (Intel Xeon).", "RPBE single point, in our DFT code, 2 runs (45 to 65 atoms): 334 to 560 s each on 16 vCPUs (AMD EPYC, Intel Xeon).", "PBEsol single point, in our DFT code (110 atoms): 394 s on 32 vCPUs (AMD EPYC).", "RPBE single point, in our DFT code (110 atoms): 649 s on 32 vCPUs (Intel Xeon).", "r²SCAN transmission in our DFT code, 3 runs (220 atoms): 143 to 510 s each on one H100.", "PBEsol transmission in our DFT code (220 atoms): 125 s on one H100.", "LAK transmission in our DFT code, 2 runs (220 atoms): 184 to 570 s each on one H100."]}